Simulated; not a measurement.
{"formula": "Pd12PtIn3", "space_group": "P4/mmm", "property": "relaxed structure and formation energy", "method": {"name": "r²SCAN", "program": "dft", "known_error": "On alloys and other crystals with few anions or none in our tests, it missed measured formation enthalpies by 0.05 eV per atom and volumes by 1.5% on average. Its competing phases and elements may have used any of our builds. Put on one zero, their energies agreed within 0.13 meV per atom in nine of ten, but about one magnetic run in fifty ended in another state."}, "notes": ["A learned potential took the relaxation's first steps, and DFT finished it. No distortion of lower symmetry was looked for, except any that an order of spins or orbitals brings, so the crystal may be unstable against one.", "The values with spin–orbit coupling rest on a further run, with no atom moved. All the others leave it out.", "The hull is built from a list of measured and predicted phases of these elements, in the same method. Most of those were relaxed by a learned potential and then loosely by DFT, which in a few left the potential's cell as it was.", "In our tests the cohesive energies of 22 transition metals missed by 0.4 eV per atom on average, and a compound carries its elements' errors in proportion.", "The states at the Fermi level are averaged over about 0.1 eV.", "A label such as Pd1 counts that element's sites, in the structure's order.", "The formation energy is relative to fcc Pd (ferromagnetic in r²SCAN, unlike the real metal; the moments lower that metal by about 10 meV per Pd atom), fcc Pt and tetragonal In.", "Our list of phases has no other structure of this formula, so none was compared."], "structure": {"cell": {"a": 3.975, "c": 15.9}, "sites": [["Pd", "1a", 0, 0, 0], ["Pd", "1b", 0, 0, 0.5], ["Pd", "2g", 0, 0, 0.2462], ["Pd", "4i", 0, 0.5, 0.1219], ["Pd", "4i", 0, 0.5, 0.3731], ["Pt", "1c", 0.5, 0.5, 0], ["In", "1d", 0.5, 0.5, 0.5], ["In", "2h", 0.5, 0.5, 0.2474]], "relaxed_in": "r²SCAN", "before_relaxation": {"source": "a calculated one from the Alexandria database", "space_group": "P4/mmm", "cell": {"a": 4.005, "c": 16.13}, "sites": [["Pd", "1a", 0, 0, 0], ["Pd", "1b", 0, 0, 0.5], ["Pd", "2g", 0, 0, 0.2464], ["Pd", "4i", 0, 0.5, 0.1217], ["Pd", "4i", 0, 0.5, 0.3732], ["Pt", "1c", 0.5, 0.5, 0], ["In", "1d", 0.5, 0.5, 0.5], ["In", "2h", 0.5, 0.5, 0.248]]}}, "values": {"formation_energy_eV_per_atom": -0.367, "energy_above_hull_meV_per_atom": 23, "cohesive_energy_eV_per_atom": 4.25, "band_gap_eV": 0.0, "states_at_fermi_level_per_eV_per_atom": 0.94, "unenhanced_sommerfeld_coefficient_mJ_per_K2_per_mol_of_atoms": 2.21, "density_g_per_cm3": 12.01, "volume_Å3_per_atom": 15.7, "magnetic_order": "none", "formation_energy_with_spin_orbit_eV_per_atom": -0.367, "band_gap_with_spin_orbit_eV": 0.0, "states_at_fermi_level_with_spin_orbit_per_eV_per_atom": 0.9, "dimensions_of_bonding": 3, "is_polar": false, "nearest_neighbours_Å": {"Pd–Pd": 2.78, "Pd–Pt": 2.78, "Pd–In": 2.81}, "neighbours": {"Pd1": "8 Pd at 2.78 Å and 4 Pt at 2.81 Å [cuboctahedron]", "Pd2, Pd3 and Pd5": "4 In at 2.81 to 2.83 Å and 8 Pd at 2.80 to 2.83 Å [cuboctahedron]", "Pd4": "8 Pd (2 at 2.78, 2 at 2.80 and 4 at 2.81 Å), 2 Pt at 2.78 Å and 2 In at 2.82 Å [cuboctahedron]", "Pt": "12 Pd (8 at 2.78 and 4 at 2.81 Å) [cuboctahedron]", "In1 and In2": "12 Pd at 2.81 to 2.83 Å [cuboctahedron]"}, "shortest_distances_of_other_pairs_Å": {"Pt–In": 3.93, "Pt–Pt": 3.97, "In–In": 3.97}, "lowest_mixture_of_other_formulas": [{"formula": "Pd4In", "space_group": "I4/m", "share_of_atoms": 0.875, "formation_energy_eV_per_atom": -0.414, "structure_is_from": "our own calculations"}, {"formula": "Pd2Pt3In", "space_group": "Fddd", "share_of_atoms": 0.075, "formation_energy_eV_per_atom": -0.342, "structure_is_by_analogy": true}, {"formula": "PdPt", "space_group": "R-3m", "share_of_atoms": 0.05, "formation_energy_eV_per_atom": -0.04, "structure_is_from": "the Materials Project"}], "energy_above_that_mixture_meV_per_atom": 23}, "notes_on_the_results": {"notes": ["The relaxed crystal is itself among the listed phases, one from Alexandria.", "No lower state came from starting with parallel or opposed spins. The first, coarse run had moments, which died in the relaxation."]}, "run_times": {"relaxation_and_ground_state": ["The learned potential PET-MAD, first guess at the structure, which DFT may not use (16 atoms): 12 s on 4 vCPUs (Intel Xeon).", "r²SCAN single point, 3 runs (16 atoms): from 25 s (196 k-points, light settings) to 30 s (243 k-points, light settings) on 4 vCPUs (Intel Xeon), summing to 84 s.", "r²SCAN single point, 18 runs: from 7 s (16 atoms, 243 k-points, spin-polarised, light settings) to 45 s (32 atoms, 98 k-points, spin-polarised, light settings) on 16 vCPUs, summing to 5.0 min.", "r²SCAN relaxation, 2 runs (16 atoms, 196 k-points, spin-polarised, 4 steps): 16 to 18 s each on 16 vCPUs (AMD EPYC).", "r²SCAN single point with band energies (16 atoms, 196 k-points, bands at 111 k-points): 10 s on 16 vCPUs (AMD EPYC).", "r²SCAN single point with density of states (16 atoms, 98 k-points, 784-point k-mesh for the density of states): 9 s on 16 vCPUs (AMD EPYC).", "r²SCAN+SOC single point with density of states (16 atoms, 98 k-points, 784-point k-mesh for the density of states): 2.6 min on 16 vCPUs (Intel Xeon).", "Together these used 2.4 vCPU-hours."]}}